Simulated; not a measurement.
{"formula": "AgPd(SO4)2", "space_group": "P-1", "property": "band gap and magnetic moments under pressure", "method": {"name": "r²SCAN, from cells of slightly less and more volume with the shape and atoms relaxed, at 0 K", "program": "dft", "known_error": "In our tests of r²SCAN on nine mostly stiff crystals without moments, the gap's dE/d ln V was on average 1.0 eV from the measured one and its dE/dP 7 meV per GPa, though a soft crystal's error per GPa can be many times that, and those tests say nothing of a magnet's slopes."}, "notes": ["The remaining notes are on the crystal's structure and ground state.", "r²SCAN can choose the wrong magnetic order, or give one to a crystal that really has none."], "caution": "The crystal's structure or ground state is in some doubt; see the notes after the results.", "values": {"gap_slope_with_pressure_meV_per_GPa": -38.2, "gap_slope_with_log_volume_eV": 1.55, "least_direct_gap_slope_with_log_volume_eV": 1.2, "log_moment_slope_with_log_volume": -0.01, "hydrostatic_bulk_modulus_GPa": 40.6}, "structure": {"cell": {"a": 4.663, "b": 4.756, "c": 7.794, "alpha": 75.55, "beta": 73, "gamma": 60.92}, "sites": [["Ag", "1a", 0, 0, 0], ["Pd", "1h", 0.5, 0.5, 0.5], ["S", "2i", 0.2344, 0.2517, 0.259], ["O", "2i", 0.0894, 0.4709, 0.6693], ["O", "2i", 0.2119, 0.9429, 0.318], ["O", "2i", 0.3078, 0.3185, 0.0626], ["O", "2i", 0.4873, 0.766, 0.671]], "relaxed_in": "r²SCAN", "starting_structure": "a calculated one from the Alexandria database"}, "ground_state": {"method": "r²SCAN", "program": "dft", "energy_above_hull_meV_per_atom": 18, "band_gap_eV": 0.9, "magnetic_order": "antiferromagnetic"}, "notes_on_the_results": {"notes": ["With 2% less and more volume (steps of 0.02 in ln V), and the shape and atoms relaxed, in the same magnetic order, the pressure changes by +0.88 and −0.74 GPa, which is a bulk modulus of 40.6 GPa. Each 1% of volume changes a by 0.03%, b by 0.12% and c by 0.70%, and the angles too.", "The r²SCAN gap changes by −31 meV when squeezed and by +31 meV when stretched, so dE/d ln V is 1.55 eV and dE/dP is −38.2 meV per GPa.", "The least direct gap changes by −24 meV when squeezed and by +24 meV when stretched, so its dE/d ln V is 1.20 eV and its dE/dP is −29.6 meV per GPa.", "The integral of the spin density's size, which is 0.09 μB per atom, changes by +0.03% when squeezed and by −0.02% when stretched, so d ln m/d ln V is −0.01.", "The remaining notes are on the crystal's structure and ground state.", "The crystal's relaxation began in space group R-3 with 12 atoms in the primitive cell, and didn't keep that symmetry.", "Without a U, the gap in r²SCAN of a compound with moments on an open d shell can be several times too narrow."]}, "run_times": {"this_property": ["r²SCAN relaxation in a fixed cell, 9 runs (24 atoms, 144 k-points, spin-polarised): from 21 s (1 step) to 2.1 min (7 steps) on 16 vCPUs, summing to 13 min.", "r²SCAN single point with band energies, 3 runs (24 atoms, 144 k-points, spin-polarised): from 49 s (bands at 71 k-points) to 1.8 min (bands at 88 k-points) on 16 vCPUs (Intel Xeon), summing to 3.5 min.", "Together these used 4.5 vCPU-hours."]}}